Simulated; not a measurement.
{"material": "amorphous SiO₂/largely crystalline HfO₂ with an oxide layer of 75% C and 25% Ag", "family": "dipole layers between amorphous silica and largely crystalline hafnia", "design": {"dopant": "C", "codopant": "Ag", "share": 25}, "added_cations_1e14_per_cm2": {"Ag": 1.81, "C": 5.44}, "method": "Learned potentials made this structure. NEP89 quenched the two films, and PET-MAD relaxed them, and then, with every mass set to 25 u, melted the middle of the stack at 5000 K, held it at 3200 K for 4.5 ps, cooled it to 1400 K in 9 ps and then to 100 K, and relaxed it. r²SCAN at 500 eV (PAW, Γ point, dipole correction) then relaxed it for up to 12 steps, towards 0.12 eV/Å. Atoms tagged 0 stayed where the potentials put them, and those tagged 2 moved as one body. The undoped stacks' and crystalline oxides' values were calculated beforehand in the DFT code, with the same PAW files. A threshold shift is the vacuum step of a blank, which is the same stack with a layer of HfO₂, less this stack's. In trials with C alone, no chain of bonds joined the silica to the hafnia in 12 of 16 cells. The shift of such a cell is that of two separate faces with the oxide between them, and not of a bonded gate stack. About half of the carbon was free CO₂.", "check_against_measurements": "This method missed its check: for six elements, differences between mean shifts were 0.32 V off, where 0.25 was allowed and predicting no change gives 0.44. That supports a large change's direction, and not its size. The other quantities are unchecked. No measured shift was compared for Ag. No measured shift was compared for C.", "limits": "There is no silicon channel, gate metal or fixed charge, and the layer was put at the interface by hand. The potentials have no explicit long-range electrostatics. PET-MAD's energies favour large dipoles more than r²SCAN's do, so it probably exaggerates differences between layers. The slab's free faces can set its gap. The melt's height is fixed by an assumed volume for each oxide, which the added thickness mostly repeats.", "note": "This is one small glass. Its step scatters from glass to glass by 0.6 to 1.2 V, depending on the layer, so only the mean of many is a prediction. A state's shares are as the DFT code divides it among the atoms, and another division would give other shares.", "zero_of_the_shifts": "The blank only adds HfO₂ to HfO₂, which should shift nothing, yet its vacuum step lies 0.26 ± 0.05 V from that of the stack with no layer, for an unknown cause. So the zero of these shifts is unsure by about that much, and those from the blank were mostly more negative than the measured ones.", "threshold_shift_of_all_cells_V": {"mean": -0.97, "standard_error": 0.121, "cells": 117, "mean_from_the_stack_with_no_layer": -0.696}, "r2SCAN": {"vacuum_step_hafnia_less_silica_eV": -0.721, "slab_gap_eV": 3.52, "highest_filled_state_shares": {"Si": 0.01, "O": 0.49, "Hf": 0.01, "C": 0.01, "Ag": 0.49}, "lowest_empty_state_shares": {"Si": 0.04, "O": 0.47, "Hf": 0.05, "C": 0.05, "Ag": 0.4}, "threshold_shift_V": -1.301, "largest_force_left_eV_per_angstrom": 0.313, "dopants": {"Ag": {"effective_coordination_number": 2.53, "oxygen_bond_angstrom": 2.27, "share_of_its_oxygens_on_Si": 0.4, "share_of_its_oxygens_on_Hf": 0.2}, "C": {"effective_coordination_number": 2.27, "oxygen_bond_angstrom": 1.2, "share_of_its_oxygens_on_Si": 0.0, "share_of_its_oxygens_on_Hf": 0.29}}, "Si_O_Si_bridges": 47, "oxygens_on_one_Si": 2, "O_O_bonds": 0}, "structure_from_the_learned_potentials": {"cell_angstrom": [10.5, 10.5, 30.0], "elements": "Si O Si O Si O Si Si O O O Si O Si O O O Si O O O O Si O Si O O O O Si O O O O O O Si Si Si Si Si O O O O O Si O O O O O O O O O Si O O O Si Si O O O Si O Si O O Si Si O O Hf Hf O O Hf O Hf O O O O Hf Hf O Hf O Hf O O Hf O O O O O Hf O Hf O O O O Hf O O O O Hf O O Hf O O Hf Hf O O Hf O Hf Hf O Hf O O O Hf O O O Hf O O O O O O Hf Hf O O C C Ag C O O O O O O O C O Ag C O O O O C", "tags": "010100001111110111111101100110010010111010000111100000100001010011010010121221122121122112221112211121211111221211112211122212121221221222121222111111111111111111111", "positions_angstrom": [[3.743, 9.258, 7.328], [4.61, 4.286, 10.679], [0.996, 9.025, 6.486], [3.66, 1.826, 10.888], [5.669, 6.847, 7.494], [3.729, 0.395, 7.541], [1.188, 6.043, 6.167], [9.689, 3.949, 5.935], [8.351, 8.936, 12.706], [1.87, 8.289, 12.436], [8.415, 3.782, 12.918], [8.723, 1.165, 9.397], [1.255, 7.403, 10.064], [1.471, 4.218, 10.858], [6.398, 7.084, 8.919], [8.132, 6.378, 13.612], [3.79, 2.578, 13.474], [7.428, 4.915, 13.645], [0.112, 4.6, 10.058], [8.816, 10.343, 10.378], [6.123, 5.047, 12.639], [1.578, 2.983, 11.93], [3.985, 4.706, 6.288], [8.304, 1.085, 12.67], [2.869, 1.988, 12.316], [5.349, 4.508, 5.362], [6.988, 3.467, 7.196], [8.903, 2.39, 10.491], [2.448, 0.467, 12.744], [10.188, 5.199, 8.601], [9.614, 4.097, 7.562], [0.034, 10.23, 12.421], [8.946, 6.193, 8.885], [3.477, 3.138, 6.526], [1.839, 5.562, 11.775], [4.702, 2.614, 8.608], [6.096, 4.231, 11.232], [8.596, 7.361, 12.41], [3.867, 3.08, 9.892], [4.295, 1.884, 7.224], [8.113, 2.509, 11.922], [2.595, 9.152, 6.178], [4.532, 5.652, 7.538], [8.241, 4.316, 5.23], [0.747, 9.041, 8.097], [2.44, 3.799, 9.61], [1.162, 7.043, 11.635], [7.73, 7.138, 11.076], [10.13, 6.998, 12.095], [8.18, 1.117, 6.192], [0.695, 7.567, 5.819], [9.844, 1.242, 8.201], [0.072, 10.287, 5.998], [0.232, 5.026, 5.349], [1.7, 9.956, 10.412], [2.716, 5.594, 5.763], [6.854, 4.629, 6.044], [5.634, 1.477, 6.411], [7.288, 1.22, 8.602], [6.534, 2.696, 11.543], [9.772, 1.103, 6.55], [8.98, 10.256, 12.017], [5.046, 8.304, 6.991], [3.22, 8.6, 8.721], [7.116, 4.818, 10.137], [7.576, 6.313, 9.715], [6.85, 6.189, 6.554], [1.728, 8.756, 9.329], [0.929, 5.877, 7.778], [10.278, 2.436, 5.751], [1.542, 9.85, 12.026], [7.044, 1.832, 7.106], [4.672, 8.658, 11.568], [3.09, 3.052, 22.757], [3.656, 8.499, 19.64], [1.841, 6.544, 24.344], [5.945, 4.798, 24.768], [6.224, 2.031, 16.768], [1.024, 10.142, 20.746], [0.695, 4.795, 24.77], [1.842, 3.046, 24.344], [10.326, 10.198, 19.106], [8.34, 3.046, 22.758], [2.454, 2.986, 19.028], [3.568, 0.736, 16.769], [9.753, 8.294, 23.24], [7.092, 3.047, 24.344], [7.925, 4.191, 17.848], [0.917, 3.067, 20.627], [0.697, 8.295, 24.764], [4.504, 8.298, 23.239], [5.619, 10.048, 22.954], [0.255, 6.344, 19.153], [6.28, 4.034, 16.944], [7.293, 1.471, 20.414], [0.697, 1.297, 24.767], [8.339, 6.549, 22.757], [7.447, 4.48, 20.601], [2.131, 4.689, 20.796], [3.604, 1.349, 19.52], [3.138, 4.8, 24.716], [3.719, 4.628, 19.313], [0.367, 6.543, 22.954], [2.077, 1.378, 20.919], [2.127, 8.38, 20.961], [0.595, 2.374, 14.931], [6.226, 10.142, 20.697], [0.026, 7.854, 17.566], [0.37, 3.047, 22.954], [3.088, 10.046, 22.756], [2.491, 10.115, 19.208], [9.754, 4.794, 23.241], [8.141, 6.758, 19.052], [4.827, 1.266, 21.165], [8.942, 1.166, 19.306], [8.128, 1.036, 17.397], [8.389, 1.3, 24.715], [1.84, 10.045, 24.341], [9.273, 8.294, 19.256], [9.954, 2.977, 19.22], [10.067, 1.242, 21.132], [9.754, 1.297, 23.24], [5.946, 1.296, 24.769], [7.09, 6.547, 24.343], [6.137, 3.131, 20.855], [3.139, 8.297, 24.714], [1.355, 6.469, 20.954], [3.138, 1.298, 24.709], [7.83, 9.624, 19.629], [8.386, 4.798, 24.712], [4.504, 4.798, 23.24], [10.186, 4.864, 21.13], [8.389, 8.297, 24.716], [8.338, 10.048, 22.758], [8.858, 4.958, 19.429], [5.618, 3.047, 22.955], [3.089, 6.547, 22.757], [5.947, 8.299, 24.767], [5.064, 2.889, 19.136], [0.365, 10.046, 22.954], [4.793, 5.072, 17.656], [4.506, 1.297, 23.238], [7.092, 10.047, 24.345], [5.618, 6.549, 22.953], [10.137, 8.268, 21.06], [3.584, 10.078, 16.788], [1.745, 6.757, 14.906], [3.838, 4.746, 13.768], [5.178, 9.257, 10.712], [0.945, 0.17, 15.562], [3.064, 6.616, 19.408], [0.65, 7.082, 14.764], [1.274, 5.996, 17.18], [2.875, 6.454, 14.943], [4.72, 4.616, 21.065], [4.998, 10.172, 19.13], [0.577, 6.728, 17.844], [5.681, 9.866, 9.868], [5.545, 1.524, 14.216], [0.765, 1.272, 15.246], [3.611, 8.919, 16.831], [7.183, 0.582, 15.414], [6.854, 4.533, 15.084], [4.993, 8.477, 21.082], [7.205, 1.185, 16.501]]}, "structure_after_r2SCAN": {"cell_angstrom": [10.5, 10.5, 30.0], "elements": "Si O Si O Si O Si Si O O O Si O Si O O O Si O O O O Si O Si O O O O Si O O O O O O Si Si Si Si Si O O O O O Si O O O O O O O O O Si O O O Si Si O O O Si O Si O O Si Si O O Hf Hf O O Hf O Hf O O O O Hf Hf O Hf O Hf O O Hf O O O O O Hf O Hf O O O O Hf O O O O Hf O O Hf O O Hf Hf O O Hf O Hf Hf O Hf O O O Hf O O O Hf O O O O O O Hf Hf O O C C Ag C O O O O O O O C O Ag C O O O O C", "tags": "010100001111110111111101100110010010111010000111100000100001010011010010121221122121122112221112211121211111221211112211122212121221221222121222111111111111111111111", "positions_angstrom": [[3.743, 9.258, 7.328], [4.627, 4.302, 10.673], [0.996, 9.025, 6.486], [3.691, 1.847, 10.904], [5.669, 6.847, 7.494], [3.729, 0.395, 7.541], [1.188, 6.043, 6.167], [9.689, 3.949, 5.935], [8.345, 8.963, 12.695], [1.894, 8.321, 12.419], [8.469, 3.808, 12.855], [8.724, 1.166, 9.394], [1.272, 7.416, 10.058], [1.49, 4.236, 10.868], [6.398, 7.084, 8.919], [8.178, 6.399, 13.594], [3.862, 2.544, 13.495], [7.496, 4.928, 13.614], [0.127, 4.595, 10.051], [8.834, 10.346, 10.367], [6.174, 5.065, 12.631], [1.623, 3.009, 11.95], [3.985, 4.706, 6.288], [8.315, 1.107, 12.642], [2.91, 2.01, 12.335], [5.349, 4.508, 5.362], [6.988, 3.467, 7.196], [8.908, 2.403, 10.46], [2.462, 0.49, 12.735], [10.188, 5.199, 8.601], [9.614, 4.097, 7.562], [0.043, 10.251, 12.411], [8.946, 6.193, 8.885], [3.477, 3.138, 6.526], [1.839, 5.585, 11.761], [4.702, 2.614, 8.608], [6.109, 4.248, 11.234], [8.612, 7.393, 12.396], [3.88, 3.093, 9.901], [4.295, 1.884, 7.224], [8.13, 2.527, 11.895], [2.595, 9.152, 6.178], [4.532, 5.652, 7.538], [8.241, 4.316, 5.23], [0.747, 9.041, 8.097], [2.453, 3.805, 9.614], [1.182, 7.067, 11.633], [7.742, 7.153, 11.067], [10.143, 7.063, 12.062], [8.18, 1.117, 6.192], [0.695, 7.567, 5.819], [9.844, 1.242, 8.201], [0.072, 10.287, 5.998], [0.232, 5.026, 5.349], [1.704, 9.978, 10.402], [2.716, 5.594, 5.763], [6.854, 4.629, 6.044], [5.634, 1.477, 6.411], [7.288, 1.22, 8.602], [6.548, 2.712, 11.539], [9.772, 1.103, 6.55], [8.99, 10.276, 12.007], [5.046, 8.304, 6.991], [3.22, 8.6, 8.721], [7.123, 4.823, 10.124], [7.579, 6.318, 9.717], [6.85, 6.189, 6.554], [1.732, 8.769, 9.331], [0.929, 5.877, 7.778], [10.278, 2.436, 5.751], [1.553, 9.878, 12.02], [7.044, 1.832, 7.106], [4.846, 8.374, 11.799], [3.529, 3.548, 22.569], [4.087, 8.993, 19.453], [2.28, 7.04, 24.156], [6.383, 5.294, 24.58], [6.498, 2.182, 16.734], [1.441, 10.634, 20.556], [1.134, 5.291, 24.582], [2.281, 3.542, 24.156], [10.755, 10.674, 18.906], [8.778, 3.541, 22.57], [2.876, 3.46, 18.854], [3.773, 0.792, 16.334], [10.192, 8.79, 23.052], [7.53, 3.542, 24.156], [8.209, 4.537, 17.788], [1.326, 3.557, 20.444], [1.136, 8.791, 24.576], [4.943, 8.794, 23.051], [6.057, 10.544, 22.766], [0.703, 6.834, 18.989], [6.515, 4.204, 17.016], [7.716, 1.978, 20.186], [1.136, 1.792, 24.579], [8.777, 7.045, 22.569], [7.882, 5.036, 20.488], [2.543, 5.172, 20.634], [4.02, 1.834, 19.375], [3.576, 5.296, 24.528], [4.095, 5.124, 19.139], [0.806, 7.039, 22.766], [2.499, 1.869, 20.763], [2.558, 8.889, 20.777], [0.235, 2.217, 14.842], [6.658, 10.644, 20.506], [0.522, 8.304, 17.365], [0.808, 3.542, 22.766], [3.527, 10.542, 22.568], [2.914, 10.631, 19.031], [10.193, 5.29, 23.053], [8.595, 7.228, 18.785], [5.273, 1.785, 20.98], [9.367, 1.649, 19.099], [8.536, 1.402, 17.208], [8.827, 1.796, 24.527], [2.279, 10.541, 24.153], [9.717, 8.769, 19.048], [10.377, 3.46, 19.016], [10.483, 1.734, 20.931], [10.193, 1.793, 23.052], [6.385, 1.792, 24.581], [7.529, 7.043, 24.155], [6.604, 3.65, 20.693], [3.578, 8.792, 24.526], [1.794, 6.973, 20.788], [3.577, 1.794, 24.521], [8.267, 10.089, 19.475], [8.824, 5.294, 24.524], [4.943, 5.294, 23.052], [10.595, 5.335, 20.938], [8.828, 8.793, 24.528], [8.777, 10.544, 22.57], [9.258, 5.429, 19.24], [6.057, 3.543, 22.767], [3.528, 7.043, 22.569], [6.386, 8.795, 24.579], [5.527, 3.4, 18.923], [0.804, 10.541, 22.766], [5.064, 5.454, 17.406], [4.945, 1.792, 23.05], [7.531, 10.543, 24.157], [6.056, 7.044, 22.765], [10.564, 8.75, 20.861], [3.851, 10.178, 16.634], [2.047, 6.619, 14.717], [4.233, 4.543, 14.236], [5.314, 9.098, 11.02], [0.904, 0.09, 15.48], [3.512, 7.1, 19.298], [0.906, 6.717, 14.583], [1.845, 6.471, 17.099], [3.213, 6.529, 14.726], [5.154, 5.087, 20.867], [5.423, 10.686, 18.948], [1.084, 7.202, 17.699], [5.778, 9.837, 10.254], [5.688, 1.567, 14.237], [0.561, 1.151, 15.16], [3.956, 9.048, 16.933], [7.431, 0.714, 15.374], [6.956, 4.504, 15.048], [5.428, 8.983, 20.891], [7.507, 1.405, 16.414]]}, "run_times": ["melt and quench of 2 cells with the learned potential PET-MAD, 64 runs (165 atoms): 2,186 to 5,695 s each on 4 vCPUs (AMD EPYC, Intel Xeon).", "r²SCAN relaxation, 126 runs (165 atoms): 220 to 1,682 s each on 16 vCPUs (AMD EPYC, Intel Xeon).", "HSE06 single point, 4 runs (165 atoms): 579 to 944 s each on 16 vCPUs (AMD EPYC, Intel Xeon)."]}